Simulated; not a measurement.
{"formula": "CuSeO4", "space_group": "P2_1/m", "property": "orbital make-up of the electronic states", "method": {"name": "r²SCAN, with Löwdin's projections of the states", "program": "our DFT code", "known_error": "In our tests on 61 crystals, our DFT code and VASP agreed within 0.05 eV on a centre and 1 point on a share nine times in ten, but another choice of orbitals often changes a share by 10 to 60% of itself, and typically moves a centre by 0.1 eV, or by 0.3 for an early metal's d and 0.7 for a metal's p."}, "notes": ["Our DFT code projects the states on free atoms' orbitals, made orthogonal by Löwdin's method, and our own script averages over energy, so counts and shares are approximate.", "A shell's centre is the mean energy of the middle 80% of its filled states, over all its element's atoms, and its marks are the means around their 10% and 90% points. Its count includes its share of the bonds, so a formally empty shell has one too.", "What a shell has below the lowest energy that is counted, as in the 2s bands of N, O and F, is left out, so its count can be short.", "Energies are from the valence-band top, and states are counted down to −12 eV. A shell may have gaps between its marks, so its centre is a mean and needn't be a level. Weight in a distant band can pull a mark far out, and the centre too.", "The shares of the highest filled and the lowest empty state are means over any states that are degenerate with them. Those within 0.3 eV can differ, since a flatter band nearby can outweigh that state.", "The rest of the states lies in shells that aren't named, such as most elements' outer s, or in no orbital, as between the atoms. Most metals' empty p shells aren't projected on, so their neighbours' counts and shares take in part of that weight.", "These states are calculated without spin–orbit coupling, which would split Se 4p.", "The remaining notes are on the crystal's structure and ground state.", "r²SCAN binds monovalent Cu in oxides too weakly against divalent Cu and the metal, by about 0.1 eV for each Cu atom in our test against measurement. So it makes Cu₂O unstable against CuO and Cu, though the real one is stable.", "r²SCAN can choose the wrong magnetic order, or give one to a crystal that really has none."], "caution": "The crystal's structure or ground state is in some doubt; see the notes after the results.", "structure": {"cell": {"a": 4.706, "b": 6.535, "c": 5.088, "beta": 110.8}, "sites": [["Cu", "2a", 0, 0, 0], ["Se", "2e", 0.3611, 0.25, 0.6696], ["O", "2e", 0.2841, 0.25, 0.331], ["O", "2e", 0.7467, 0.25, 0.8303], ["O", "4f", 0.2374, 0.0383, 0.7662]], "relaxed_in": "r²SCAN", "starting_structure": "a calculated one from the Materials Project"}, "values": {"filled_shells": {"Cu 3d": {"electrons_per_atom": 9.2, "centre_eV": -2.11, "lower_mark_eV": -4.6, "upper_mark_eV": -0.6}, "Se 4p": {"electrons_per_atom": 1.4, "centre_eV": -6.55, "lower_mark_eV": -7.6, "upper_mark_eV": -3.2}, "O 2p": {"electrons_per_atom": 4.9, "centre_eV": -3.56, "lower_mark_eV": -7.5, "upper_mark_eV": -1.2}}, "shares_within_0.3_eV_of_the_valence_band_top_percent": {"Cu 3d": 63, "O 2p": 33, "Se 4p": 1, "the rest": 3}, "shares_within_0.3_eV_of_the_conduction_band_bottom_percent": {"Cu 3d": 65, "O 2p": 27, "Se 4p": 2, "the rest": 7}, "shares_of_the_highest_filled_state_percent": {"Cu 3d": 56, "O 2p": 41, "the rest": 3}, "shares_of_the_lowest_empty_state_percent": {"Cu 3d": 65, "O 2p": 25, "Se 4p": 2, "the rest": 8}}, "ground_state": {"method": "r²SCAN", "program": "our DFT code", "energy_above_hull_meV_per_atom": 13, "magnetic_order": "antiferromagnetic"}, "notes_on_the_results": {"notes": ["The remaining notes are on the crystal's structure and ground state.", "The crystal's relaxation began in space group Cmcm with 12 atoms in the primitive cell, and didn't keep that symmetry.", "The crystal lies 13 meV per atom above another structure of this formula, one from the Materials Project in space group Pnma.", "Without a U, the gap in r²SCAN of a compound with moments on an open d shell can be several times too narrow."]}, "run_times": {"this_property": ["Our DFT code, r²SCAN single point with density of states (24 atoms, 72 k-points, 648-point k-mesh for the density of states, spin-polarised): 56 s on 16 vCPUs (AMD EPYC)."]}}